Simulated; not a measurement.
{"formula": "C7H6CuMo2N4O7", "space_group": "P-1", "property": "electric field gradients and quadrupole couplings", "method": {"name": "r²SCAN+rVV10", "program": "dft", "known_error": "In our tests on 74 crystals, none a known magnet or with a U, 83 quadrupole couplings lay typically 10% from the measured ones, but small ones can be far off, and in four salts with nearly degenerate d orbitals Fe's Mössbauer splittings were mostly 1.6 to 3 times too large."}, "notes": ["The gradients are for atoms at rest. Vzz is the tensor's principal value of largest size. A coupling is the size of eQVzz/h, for the isotope's tabulated quadrupole moment Q (Stone, IAEA, INDC(NDS)-0833, 2021). A site's number counts its element's sites in the structure's order.", "The gradients are those of the magnetic state, whose order, uneven filling of the orbitals or slight distortion can give a site a gradient or an asymmetry that the structure's symmetry forbids. Where it makes a site's atoms differ, the largest is given. An NQR line leaves out the hyperfine field of that order, which would split it.", "Our tests had no ²H, and no ¹⁴N in a molecule. Where water or a CH₃, NH₃ or NH₄ group turns, a measured coupling is an average, and can be far smaller.", "The remaining notes are on the crystal's structure and ground state.", "r²SCAN binds monovalent Cu in oxides too weakly against divalent Cu and the metal, by about 0.1 eV for each Cu atom in our test against measurement. So it makes Cu₂O unstable against CuO and Cu, though the real one is stable.", "Without a U, the gap in r²SCAN+rVV10 of a compound with moments on an open d shell can be several times too narrow.", "r²SCAN+rVV10 can choose the wrong magnetic order, or give one to a crystal that really has none."], "caution": "Some of these results are doubtful; see the notes after them.", "values": {"sites": {"Cu": {"Vzz_1e21_V_per_m2": -8.86, "asymmetry": 0.19, "Vzz_axis": "at 83° to its shortest bond (to O)", "isotope": "63Cu", "quadrupole_coupling_size_MHz": 47.2, "highest_NQR_line_MHz": 23.7}, "Mo1": {"Vzz_1e21_V_per_m2": 9.71, "asymmetry": 0.53, "isotope": "95Mo", "quadrupole_coupling_size_MHz": 5.17, "highest_NQR_line_MHz": 1.48}, "Mo2": {"Vzz_1e21_V_per_m2": 9.06, "asymmetry": 0.36, "isotope": "95Mo", "quadrupole_coupling_size_MHz": 4.82, "highest_NQR_line_MHz": 1.41}, "C1": {"Vzz_1e21_V_per_m2": 3.76, "asymmetry": 0.89}, "C2": {"Vzz_1e21_V_per_m2": -3.11, "asymmetry": 0.66}, "C3": {"Vzz_1e21_V_per_m2": -2.48, "asymmetry": 0.36}, "C4": {"Vzz_1e21_V_per_m2": -3.33, "asymmetry": 0.81}, "C5": {"Vzz_1e21_V_per_m2": 2.67, "asymmetry": 0.87}, "C6": {"Vzz_1e21_V_per_m2": 1.68, "asymmetry": 0.51}, "C7": {"Vzz_1e21_V_per_m2": -1.51, "asymmetry": 0.03}, "O1": {"Vzz_1e21_V_per_m2": 3.53, "asymmetry": 0.63, "isotope": "17O", "quadrupole_coupling_size_MHz": 2.19, "highest_NQR_line_MHz": 0.615}, "O2": {"Vzz_1e21_V_per_m2": 5.23, "asymmetry": 0.3, "isotope": "17O", "quadrupole_coupling_size_MHz": 3.24, "highest_NQR_line_MHz": 0.955}, "O3": {"Vzz_1e21_V_per_m2": -2.72, "asymmetry": 0.38, "isotope": "17O", "quadrupole_coupling_size_MHz": 1.68, "highest_NQR_line_MHz": 0.491}, "O4": {"Vzz_1e21_V_per_m2": 1.87, "asymmetry": 0.26, "isotope": "17O", "quadrupole_coupling_size_MHz": 1.16, "highest_NQR_line_MHz": 0.342}, "O5": {"Vzz_1e21_V_per_m2": 5.26, "asymmetry": 0.89, "isotope": "17O", "quadrupole_coupling_size_MHz": 3.26, "highest_NQR_line_MHz": 0.876}, "O6": {"Vzz_1e21_V_per_m2": -4.38, "asymmetry": 0.12, "isotope": "17O", "quadrupole_coupling_size_MHz": 2.71, "highest_NQR_line_MHz": 0.811}, "O7": {"Vzz_1e21_V_per_m2": 1.93, "asymmetry": 0.4, "isotope": "17O", "quadrupole_coupling_size_MHz": 1.19, "highest_NQR_line_MHz": 0.347}, "N1": {"Vzz_1e21_V_per_m2": -3.3, "asymmetry": 0.21, "isotope": "14N", "quadrupole_coupling_size_MHz": 1.63, "highest_NQR_line_MHz": 1.31}, "N2": {"Vzz_1e21_V_per_m2": -6.51, "asymmetry": 0.19, "isotope": "14N", "quadrupole_coupling_size_MHz": 3.22, "highest_NQR_line_MHz": 2.57}, "N3": {"Vzz_1e21_V_per_m2": 5.95, "asymmetry": 0.69, "isotope": "14N", "quadrupole_coupling_size_MHz": 2.94, "highest_NQR_line_MHz": 2.71}, "N4": {"Vzz_1e21_V_per_m2": 6.02, "asymmetry": 0.51, "isotope": "14N", "quadrupole_coupling_size_MHz": 2.98, "highest_NQR_line_MHz": 2.61}, "H1": {"Vzz_1e21_V_per_m2": 2.89, "asymmetry": 0.08, "isotope": "2H", "quadrupole_coupling_size_MHz": 0.2, "highest_NQR_line_MHz": 0.154}, "H2": {"Vzz_1e21_V_per_m2": 1.78, "asymmetry": 0.13, "isotope": "2H", "quadrupole_coupling_size_MHz": 0.123, "highest_NQR_line_MHz": 0.096}, "H3": {"Vzz_1e21_V_per_m2": 2.69, "asymmetry": 0.08, "isotope": "2H", "quadrupole_coupling_size_MHz": 0.186, "highest_NQR_line_MHz": 0.143}, "H4": {"Vzz_1e21_V_per_m2": 2.61, "asymmetry": 0.09, "isotope": "2H", "quadrupole_coupling_size_MHz": 0.18, "highest_NQR_line_MHz": 0.139}, "H5": {"Vzz_1e21_V_per_m2": 2.88, "asymmetry": 0.06, "isotope": "2H", "quadrupole_coupling_size_MHz": 0.199, "highest_NQR_line_MHz": 0.152}, "H6": {"Vzz_1e21_V_per_m2": 2.45, "asymmetry": 0.09, "isotope": "2H", "quadrupole_coupling_size_MHz": 0.17, "highest_NQR_line_MHz": 0.131}}}, "structure": {"cell": {"a": 5.088, "b": 9.415, "c": 12.194, "alpha": 110.54, "beta": 94.09, "gamma": 90.74}, "sites": [["Cu", "2i", 0.2483, 0.0719, 0.1193], ["Mo", "2i", 0.1728, 0.0662, 0.7229], ["Mo", "2i", 0.3713, 0.1177, 0.4395], ["C", "2i", 0.0361, 0.6557, 0.7192], ["C", "2i", 0.0667, 0.5007, 0.6646], ["C", "2i", 0.1963, 0.7355, 0.0229], ["C", "2i", 0.2744, 0.5477, 0.2335], ["C", "2i", 0.306, 0.3926, 0.182], ["C", "2i", 0.3114, 0.6096, 0.9486], ["C", "2i", 0.4958, 0.3281, 0.0991], ["O", "2i", 0.0436, 0.1605, 0.4126], ["O", "2i", 0.0543, -0.0029, 0.8297], ["O", "2i", 0.1227, 0.8777, 0.3373], ["O", "2i", 0.3148, 0.2409, 0.8062], ["O", "2i", 0.3398, 0.0447, 0.5685], ["O", "2i", 0.4883, 0.9265, 0.7078], ["O", "2i", 0.485, 0.7069, 0.4841], ["N", "2i", 0.0913, 0.5949, 0.3092], ["N", "2i", 0.1516, 0.2926, 0.2077], ["N", "2i", 0.3136, 0.8637, 0.0194], ["N", "2i", 0.4991, 0.175, 0.055], ["H", "2i", 0.0354, 0.7421, 0.077], ["H", "2i", 0.0832, 0.716, 0.3442], ["H", "2i", 0.1642, 0.738, 0.7037], ["H", "2i", 0.2137, 0.4527, 0.603], ["H", "2i", 0.2662, 0.4907, 0.9303], ["H", "2i", 0.3942, 0.6338, 0.2174]], "relaxed_in": "r²SCAN+rVV10", "starting_structure": "a measured one from the Crystallography Open Database"}, "ground_state": {"method": "r²SCAN+rVV10", "program": "dft", "energy_above_hull_meV_per_atom": 199, "magnetic_order": "antiferromagnetic"}, "notes_on_the_results": {"notes": ["By Löwdin's projections, Cu's d orbitals hold 9.29 electrons, and dxy + dx²−y² − (dxz + dyz)/2 − dz² is −0.55, with z along the axis of Vzz. These counts move charge from anions to cations, so they compare only between sites with like neighbours, and to about 0.03 electron. A positive imbalance makes Vzz more positive, but uneven p orbitals, which aren't counted, often outweigh it.", "Where the asymmetry is near 1, Vzz's sign and axis say little.", "The remaining notes are on the crystal's structure and ground state.", "Its volume ends 7% smaller than in the measured structure from which it began. The calculation leaves out thermal and zero-point expansion."]}, "run_times": {"this_property": ["r²SCAN+rVV10 single point with electric field gradients (54 atoms, 84 k-points, spin-polarised): 4.1 min on 16 vCPUs (AMD EPYC).", "r²SCAN+rVV10 single point (54 atoms, 84 k-points, spin-polarised): 5.7 min on 16 vCPUs (AMD EPYC).", "Together these used 2.6 vCPU-hours."]}}